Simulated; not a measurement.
{"formula": "V5Mn4Rh", "space_group": "P4/mmm", "property": "optical response and colour of a metal", "method": {"name": "r²SCAN", "program": "dft", "known_error": "In our tests on 21 metals, its reflectance near 633 nm missed the measured one by 4 percentage points in the median, but by 19 to 28 in copper, TiN and AuAl₂, and in an earlier test by 38 in VN."}, "notes": ["The spectrum is that of independent particles, without local fields or spin–orbit coupling. The free electrons' damping isn't calculated, but taken as 0.1 eV. The transitions between bands are smeared by 0.1 eV, and their lifetimes, which would smooth peaks and dips, are left out.", "A reflectance is a flat surface's at normal incidence, and the colour is that of its mirror reflection in daylight. They and ε are means over polarisations. The film is free-standing and has that mean ε, and the sunlight is AM1.5G. The sphere is far smaller than the wavelength, and a value for a range is a mean over photon energy. The dip is the lowest clear local minimum from 390 to 750 nm, and its place is only rough.", "These are the figures of the magnetic order that is given, and can change much with that order. The plasma energy and colour can be far off if the moments are false.", "The lowest plasmon is taken as the first energy at which ε₁ rises through zero with an ε₂ under 2, or under 5 if that zero is sharp. The strongest peak of energy loss can lie far higher. Over 8 eV ε₁ often grazes zero, so the plasmon can be many eV wide, and another zero could have counted. Its energy hasn't been tested against measurement.", "The remaining notes are on the crystal's structure and ground state.", "r²SCAN can give a metal moments that are too large, or that the real one lacks, and can choose the wrong order.", "r²SCAN's large moments on V made several metals' volumes over 5% too large in our tests."], "values": {"unscreened_plasma_energy_of_free_electrons_eV": 4.07, "least_unscreened_plasma_energy_over_polarisations_eV": 3.98, "polarisation_of_plasmon_and_onset": "none, as they are those of the mean ε", "lowest_plasmon_eV": 12.11, "interband_onset_eV": null, "reflectance_percent": {"450 nm": 48, "550 nm": 48, "633 nm": 53, "650 nm": 54}, "permittivity_at_633_nm": {"ε1": 0.87, "ε2": 20}, "dip_in_reflectance": {"wavelength_nm": 460, "reflectance_percent": 48}, "interband_ε2": {"0.5 eV": 74, "0.75 eV": 41, "1 eV": 29, "1.25 eV": 27, "1.5 eV": 25, "2 eV": 19, "3 eV": 21, "5 eV": 10}, "colour_CIELAB": {"L*": 76, "a*": 3, "b*": 1, "C*": 3}, "sunlight_absorbed_by_an_opaque_piece_percent": 43, "daylight_through_a_10_nm_film_percent": 24, "width_of_hyperbolic_range_eV": 0.0, "absorption_of_a_small_sphere_in_water_um2_per_um3": {"400 to 700 nm": 12, "700 to 1350 nm": 5.2}, "mean_interband_ε2_from_800_to_2500_nm": 35}, "structure": {"cell": {"a": 2.981, "c": 15.083}, "sites": [["V", "1a", 0, 0, 0], ["V", "2g", 0, 0, 0.1981], ["V", "2g", 0, 0, 0.3948], ["Mn", "2h", 0.5, 0.5, 0.0987], ["Mn", "2h", 0.5, 0.5, 0.2957], ["Rh", "1d", 0.5, 0.5, 0.5]], "relaxed_in": "r²SCAN", "starting_structure": "a calculated one from the Alexandria database"}, "ground_state": {"method": "r²SCAN", "program": "dft", "energy_above_hull_meV_per_atom": 35, "magnetic_order": "ferrimagnetic"}, "notes_on_the_results": {"notes": ["The free electrons' plasma energy is 4.07 eV (4.0 across c and 4.2 along c). The mean ε₁ first rises through zero at 1.31 eV, but with an ε₂ of 27 that is too damped to count as a plasmon. The lowest zero that is sharp, or has little loss, is the plasmon at 12.11 eV.", "Up to 8 eV, the mean ε₂ of the transitions between bands has a local peak of 23 at 3.2 eV. It is already over 1 at 0.3 eV, the lowest energy that is looked at, so no onset is given. A clear window, in which it stays under 1 just above the plasmon, is looked for only where the plasmon lies under 5 eV.", "At 633 nm, depending on the polarisation, it reflects 54% across c and 51% along c, a contrast of 3 points.", "The absorption of a small sphere of it in water has no strong, clear peak between 0.5 and 5 eV, but rises to 45 μm² per μm³ by 5 eV. The sphere's plasmon needs ε₁ near −3.5 and a small ε₂.", "From 1.80 eV to 1.94 eV, ε₁ is negative for one polarisation and positive for another, and that is the widest of several such stretches. But to count as hyperbolic it has to be larger in size than ε₂ in both, and no such range is 0.05 eV wide. Within that stretch it comes nearest at 1.88 eV, where ε is −0.52 + 22i across c and 1.3 + 21i along c."]}, "run_times": {"this_property": ["r²SCAN single point with independent-particle optics (10 atoms, 676 k-points, 338-point k-mesh for the optics, 168 bands, k·p interpolation between the k-points, spin-polarised): 3.4 min on 4 vCPUs (AMD EPYC)."]}}